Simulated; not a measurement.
{"formula": "CaLaSb", "space_group": "I4/mmm", "property": "phonon-limited electrical resistivity", "method": {"name": "An attempt at harmonic phonons and their coupling to each spin's electrons by linear response in PBEsol, without spin–orbit coupling", "program": "dft", "known_error": "It leaves out magnons and disorder of the spins, and in our tests it gave 0.24 to 0.79 times the measured resistivities of seven magnets that are ordered at 300 K, and Fe's current a polarisation of 21%, against 77% measured in a film (arXiv:2412.20531)."}, "notes": ["It's in PBEsol since we don't run r²SCAN's linear response on magnets."], "caution": "The crystal's structure or ground state is in some doubt; see the notes after the results.", "values": {"resistivity_300K_microohm_cm": null}, "structure": {"cell": {"a": 4.684, "c": 17.377}, "sites": [["Ca", "4c", 0, 0.5, 0], ["La", "4e", 0, 0, 0.1785], ["Sb", "4e", 0, 0, 0.3678]], "relaxed_in": "r²SCAN+rVV10", "starting_structure": "a calculated one, made by putting other elements into a structure from the Materials Project or the Crystallography Open Database and relaxing it with the learned potential PET-OMat"}, "ground_state": {"method": "r²SCAN+rVV10", "program": "dft", "energy_above_hull_meV_per_atom": 0, "magnetic_order": "antiferromagnetic"}, "notes_on_the_results": {"notes": ["No value is given. PBEsol loses its moments, so the response would be of another state than the ground state's. Either state may be the real one.", "The remaining notes are on the crystal's structure and ground state.", "Only some starts reach its moments, and DFT often gives such a metal moments that the real one lacks, so this one's may not be real."]}, "run_times": {"this_property": ["PBEsol single point, 3 runs (6 atoms): from 14 s (75 k-points, spin-polarised) to 30 s (512 k-points, spin-polarised) on 4 vCPUs (Intel Xeon), summing to 64 s.", "PBEsol relaxation (6 atoms, 243 k-points, 5 steps): 21 s on 4 vCPUs (Intel Xeon).", "Together these used 5.7 vCPU-minutes."]}}